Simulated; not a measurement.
{"formula": "C3H5BrN2O", "space_group": "P2_1/c", "property": "orbital make-up of the electronic states", "method": {"name": "r²SCAN+rVV10, with Löwdin's projections of the states", "program": "our DFT code", "known_error": "In our tests on 61 crystals, our DFT code and VASP agreed within 0.05 eV on a centre and 1 point on a share nine times in ten, but another choice of orbitals often changes a share by 10 to 60% of itself, and typically moves a centre by 0.1 eV, or by 0.3 for an early metal's d and 0.7 for a metal's p."}, "notes": ["Our DFT code projects the states on free atoms' orbitals, made orthogonal by Löwdin's method, and our own script averages over energy, so counts and shares are approximate.", "A shell's centre is the mean energy of the middle 80% of its filled states, over all its element's atoms, and its marks are the means around their 10% and 90% points. Its count includes its share of the bonds, so a formally empty shell has one too.", "Energies are from the valence-band top, and states are counted down to −12 eV. A shell may have gaps between its marks, so its centre is a mean and needn't be a level. Weight in a distant band can pull a mark far out, and the centre too.", "The shares of the highest filled and the lowest empty state are means over any states that are degenerate with them. Those within 0.3 eV can differ, since a flatter band nearby can outweigh that state.", "The rest of the states lies in shells that aren't named, such as most elements' outer s, or in no orbital, as between the atoms.", "These states are calculated without spin–orbit coupling, which would split Br 4p.", "The remaining notes are on the crystal's structure and ground state.", "In a crystal of molecules, the gap in r²SCAN+rVV10 was typically 35 to 45% narrower than by G₀W₀ in our tests."], "caution": "Some of these results are doubtful; see the notes after them.", "structure": {"cell": {"a": 4.311, "b": 10.911, "c": 11.714, "beta": 107.92}, "sites": [["C", "4e", 0.1081, 0.077, 0.2088], ["C", "4e", 0.2044, 0.5496, 0.8653], ["C", "4e", 0.352, 0.5955, 0.7869], ["H", "4e", 0.0181, 0.1988, 0.4008], ["H", "4e", 0.0097, 0.1512, 0.1476], ["H", "4e", 0.1941, 0.5813, 0.9512], ["H", "4e", 0.364, 0.529, 0.6183], ["H", "4e", 0.4911, 0.678, 0.7904], ["O", "4e", 0.1323, 0.6295, 0.1401], ["N", "4e", 0.0553, 0.0568, 0.3135], ["N", "4e", 0.2907, 0.5155, 0.6927], ["Br", "4e", 0.3947, 0.1815, 0.9778]], "relaxed_in": "r²SCAN+rVV10", "starting_structure": "a measured one from the Crystallography Open Database"}, "values": {"filled_shells": {"C 2p": {"electrons_per_atom": 2.7, "centre_eV": -5.45, "lower_mark_eV": -10.2, "upper_mark_eV": -0.9}, "H 1s": {"electrons_per_atom": 0.6, "centre_eV": -7.36, "lower_mark_eV": -10.8, "upper_mark_eV": -5.0}, "O 2p": {"electrons_per_atom": 4.5, "centre_eV": -4.79, "lower_mark_eV": -9.9, "upper_mark_eV": -1.9}, "N 2p": {"electrons_per_atom": 3.2, "centre_eV": -6.84, "lower_mark_eV": -11.2, "upper_mark_eV": -2.2}, "Br 4p": {"electrons_per_atom": 5.7, "centre_eV": -0.47, "lower_mark_eV": -1.1, "upper_mark_eV": -0.1}}, "shares_within_0.3_eV_of_the_valence_band_top_percent": {"Br 4p": 93, "C 2p": 3, "O 2p": 2, "N 2p": 1, "the rest": 1}, "shares_within_0.3_eV_of_the_conduction_band_bottom_percent": {"C 2p": 54, "N 2p": 34, "H 1s": 3, "O 2p": 1, "the rest": 8}, "shares_of_the_highest_filled_state_percent": {"Br 4p": 91, "C 2p": 5, "O 2p": 2, "N 2p": 1, "the rest": 1}, "shares_of_the_lowest_empty_state_percent": {"C 2p": 54, "N 2p": 30, "H 1s": 6, "O 2p": 1, "the rest": 9}}, "ground_state": {"method": "r²SCAN+rVV10", "program": "our DFT code", "energy_above_hull_meV_per_atom": 344, "magnetic_order": "none"}, "notes_on_the_results": {"notes": ["What a shell has below the lowest energy that is counted, as in the 2s bands of N, O and F, is left out, so its count can be short. That limit may run through a band here, so the marks and centres of C 2p, H 1s and N 2p may depend on it."]}, "run_times": {"this_property": ["Our DFT code, r²SCAN+rVV10 single point with density of states (48 atoms, 54 k-points, 325-point k-mesh for the density of states): 70 s on 16 vCPUs (AMD EPYC)."]}}